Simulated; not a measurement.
{"formula": "Cs2Zn2PuTe4", "space_group": "C2/m", "property": "magnetic ground state among collinear orders", "method": {"name": "r²SCAN+rVV10", "program": "dft", "known_error": "On compounds of Ce, Yb and the actinides in our tests, it told rightly whether a magnet has a net moment or is an antiferromagnet in 29 of 41, and gave moments to 30 of 43 that have no magnetic order."}, "notes": ["The moments are spins alone, and a site's is that within a sphere whose radius is about 0.4 of its atom's shortest bond.", "A label such as Te2 counts that element's sites, in the structure's order.", "The values with spin–orbit coupling rest on a further run, with no atom moved and the spins started along c. All the others leave it out. A small change in an actinide's spin doesn't show that the coupling matters little.", "The polarisation is averaged over about 0.1 eV.", "A partly filled 5f shell has several states in r²SCAN, and a calculation can end in one that is up to 0.1 eV per atom above the lowest, with another gap and another ranking of the magnetic orders. In our tests, r²SCAN's volumes for metals with moments on plutonium ran from 6% too small to 10% too large.", "The moments on plutonium are the spins alone, without the orbital moment, which opposes the spin and is usually as large or larger. The real moments on plutonium, and their order, may be quite different, and in many such metals they vanish. With five 5f electrons plutonium's real moment is about 1 μB at most, and with six it is zero, so a larger spin here doesn't mean a larger real moment.", "DFT can miss strong correlation in the 5f bands of plutonium, so the real states at the Fermi level may be quite different.", "r²SCAN+rVV10 can give a metal moments that are too large, or that the real one lacks, and can choose the wrong order."], "caution": "Some of these results are doubtful; see the notes after them.", "values": {"magnetic_order": "ferromagnetic", "kind_of_order_is_decided_in_this_method": false, "net_moment_μB_per_formula_unit": 5.61, "magnetisation_T": 0.2, "site_moments_μB": {"Pu": 5.35, "Te2": -0.03}, "spin_polarisation_at_fermi_level_percent": 73, "with_spin_orbit": {"sizes_of_spin_moments_μB": {"Pu": 5.14}, "net_spin_moment_μB_per_formula_unit": 5.52}, "without_it_on_the_same_k_points": {"sizes_of_spin_moments_μB": {"Pu": 5.36}, "net_spin_moment_μB_per_formula_unit": 5.73}, "list_of_orders": [{"order": "spins opposed in none of the Pu–Pu pairs at 4.57 Å, none at 8.65 Å and all at 8.84 Å", "energy_meV_per_magnetic_atom": -5.7}, {"order": "spins opposed in none of the Pu–Pu pairs at 4.57 Å, all at 8.65 Å and all at 8.84 Å", "energy_meV_per_magnetic_atom": -4.7}, {"order": "spins opposed in none of the Pu–Pu pairs at 4.57 Å, half at 8.65 Å and all at 8.84 Å", "energy_meV_per_magnetic_atom": -2.7}, {"order": "spins opposed in none of the Pu–Pu pairs at 4.57 Å, all at 8.65 Å and none at 8.84 Å", "energy_meV_per_magnetic_atom": -2.2}, {"order": "parallel spins", "energy_meV_per_magnetic_atom": 0}, {"order": "spins opposed in all of the Pu–Pu pairs at 4.57 Å, half at 8.65 Å and none at 8.84 Å", "energy_meV_per_magnetic_atom": 23}]}, "structure": {"cell": {"a": 16.673, "b": 4.602, "c": 8.824, "beta": 108.36}, "sites": [["Cs", "4i", 0.1327, 0, 0.5519], ["Zn", "4i", 0.3303, 0, 0.017], ["Pu", "2a", 0, 0, 0], ["Te", "4i", 0.2036, 0, 0.1576], ["Te", "4i", 0.4803, 0, 0.2371]], "relaxed_in": "r²SCAN+rVV10", "starting_structure": "a calculated one from the Alexandria database"}, "ground_state": {"method": "r²SCAN+rVV10", "program": "dft", "energy_above_hull_meV_per_atom": 60}, "notes_on_the_results": {"notes": ["By their coarse meshes of k-points, the list's energies can be several meV off.", "The magnetic order is undecided, since the lowest states are too close to rank with confidence. One of them has opposed spins and no net moment, and the values are for another.", "This is the lowest state found from eight collinear starts. The list's distances and energies, per Pu, are from rougher runs with fewer k-points, on the structure relaxed from parallel spins. With the two compared states relaxed and with the full k-points, the best other state (spins opposed in none of the pairs at 4.57 Å, all at 8.65 Å and all at 8.84 Å) lies 0.8 meV per Pu higher. The list leaves out further states, from +10.1 up.", "Spin–orbit coupling takes the ground state's density of states at the Fermi level from 0.28 to 0.43 per eV per atom."]}}